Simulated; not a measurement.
{"formula": "Ra2In2O5", "space_group": "Ima2", "property": "point defect", "of": {"defect": "interstitial O"}, "method": {"name": "r²SCAN supercell at one k-point, searched from several starting structures in PBEsol, corrected for its size, and set against HSE06's band edges", "program": "VASP 6.6.1, with our DFT code for the band edges and the permittivity, and pydefect 0.10.1 for the correction", "known_error": "This sort of defect wasn't checked systematically, but donors' levels deeper than 0.1 eV were 0.4 eV from measured ones on average, and anion vacancies' 0.6 eV, and localised holes were up to 0.8 eV too deep; formation energies were 0.5 eV off for Schottky and Frenkel pairs, nearly all in halides, and a like calculation of neutral oxygen vacancies was 0.8 eV off."}, "notes": ["Charges from +2 to −2 were calculated, in a supercell of 72 atoms whose images lie 9.5 Å apart. There, at one mean-value k-point, away from Γ, VASP relaxed 16 defect structures with PBEsol, and then, with r²SCAN, the best at each charge that the defect held. A relaxation stops, often at its first step in the second functional, once it is predicted to gain under 4 meV more in the first or 8 meV in the second, and that gain is counted. One that runs out of steps may have up to 50 meV left. The size correction (after Kumagai and Oba) uses a static permittivity of 13.5 to 16.4 by axis.", "Only its likeliest places were calculated, so a lower one may have been missed. Only the nearest neighbours are listed, so longer bonds may be left out.", "The remaining notes are on the crystal's structure and ground state.", "Nearly all the compounds of Ra from which the hull is built are copies of like elements' compounds, so a missing competing phase is likelier than usual.", "The gap of an oxide of Zn, Cd, In or tetravalent Sn in r²SCAN is often half the real one."], "caution": "Some of these results are doubtful; see the notes after them.", "structure": {"cell": {"a": 16.945, "b": 6.203, "c": 6.092}, "sites": [["Ra", "8c", 0.1112, 0.0101, 0], ["In", "4a", 0, 0, 0.4961], ["In", "4b", 0.25, 0.5599, 0.0163], ["O", "4b", 0.25, 0.6521, 0.3433], ["O", "8c", 0.0064, 0.7459, 0.2497], ["O", "8c", 0.1366, 0.0491, 0.4784]], "relaxed_in": "r²SCAN", "starting_structure": "a guess, made by putting other elements into another crystal's structure, with its cell estimated from like compounds, by learned potentials and a fit to DFT's volumes"}, "values": {"host_band_gap_eV": 1.89, "stable_charges": [0, -1, -2], "further_charges_may_be_stable": true, "transition_levels": [{"charges": "0/-1", "above_valence_band_eV": null, "below_conduction_band_eV": null}, {"charges": "-1/-2", "above_valence_band_eV": 1.05, "below_conduction_band_eV": 0.84, "kind": "hole localised at the defect"}], "formation_energy_with_fermi_level_at_valence_band_top_eV": {"0": null, "-1": 1.88, "-2": 2.92}, "formation_energy_with_fermi_level_in_mid_gap_eV": 0.93, "growth_for_these_energies": {"favours_the_defect": "most", "chemical_potentials_from_elements_at_0_K_eV": {"O": -1.1}, "in_equilibrium_with": ["the phases into which the crystal would decompose, in its place", "O₂ gas at 1000 K and 1 bar"]}, "opposite_growth": {"chemical_potentials_from_elements_at_0_K_eV": {"O": -3.13}, "in_equilibrium_with": ["the phases into which the crystal would decompose, in its place", "solid Ra₃In₄O₉ (structure by analogy)", "solid Ra₃In₂O₆ (structure by analogy)", "solid RaIn₄ (structure by analogy)"], "adds_to_formation_energy_eV": 2.03}, "unpaired_electrons": {"-1": 1, "-2": 0}, "capture_of_a_carrier": {"charge_before": -1, "captures": "electron", "zero_phonon_line_eV": 0.84, "relaxation_energy_eV": 0.93, "mean_phonon_energy_meV": 38, "huang_rhys_factor": 24.3, "classical_barrier_to_nonradiative_capture_eV": 0.0, "emission_peak_if_radiative_eV": null, "emission_width_at_300_K_eV": null}}, "ground_state": {"method": "r²SCAN", "program": "our DFT code", "energy_above_hull_meV_per_atom": 10, "magnetic_order": "none"}, "notes_on_the_results": {"notes": ["Aligned by the mean electrostatic potential, HSE06's valence-band top lies 0.56 eV below r²SCAN's, and its conduction-band bottom 0.17 eV above r²SCAN's, whose gap is 1.15 eV with the supercell's settings. These values leave out spin–orbit coupling, which hardly changes the ground state's gap. Unless it is said below, a deep level stays put while those edges move, so its depth changes by that edge's shift.", "The level (0/−1) isn't given: a further hole may well be held like the one before it, but this method can't show how deeply. At the level (−1/−2) the hole is localised on a single O (one with 2 In and 4 Ra neighbours). Its energy is taken from the orbital that it empties, in the distorted cell with that orbital filled, since r²SCAN would spread it out, and moves with the valence-band top from r²SCAN to HSE06. It isn't known whether the defect can turn positive.", "At a charge of −2, it has 2 In at 2.16 to 2.19 Å and 2 Ra at 2.83 Å. At a charge of −1 the defect has the localised hole. 70% of its orbital is on one O, with 16% in all on two more O nearby. The first O's 2 bonds to In, of 2.16 to 2.19 Å, lengthen by between 0.05 and 0.16 Å, and its 4 bonds to Ra, of 2.83 to 3.31 Å, change by between −0.05 and +0.18 Å.", "At a charge of 0 it or the atoms near it can rearrange, but the best such structure that was found misses being stable by 0.27 eV where it comes nearest: it has 1 O at 1.53 Å.", "These energies put the crystal 10 meV per atom above its competing phases of other formulas, which is within the functional's error, so it is taken as level with them, which narrows the chemical potentials' range or fixes them. From its element at 0 K, whatever else that would form, it costs 1.10 eV less.", "At a charge of −1 the defect can capture an electron from the conduction-band bottom, which frees 0.84 eV. The atoms then move, by 3.9 amu^½ Å in mass-weighted distance, and give 0.93 eV to phonons, which is more than that, so it gives off no light. Of that relaxation, 0.31 eV is the correction for the cell's size, mostly for the ions' polarisation beyond it. The motion and its forces are only those within the cell. By the forces that set off that motion, the phonons' mean energy is 38 meV, and so the Huang–Rhys factor is 24. The two states' parabolas cross 0.00 eV up, which is the classical barrier to capture without light. Any error in HSE06's gap passes into these energies. Stiff modes rule the phonons' mean energy, so the Huang–Rhys factor is a lower bound. In our tests in GaN, this method's emission peaks were 0.15 to 0.9 eV too low.", "These further numbers aren't settled. A state at a charge of +1 isn't counted, since this method can't put a further, loosely held hole on the same footing as the trapped first one. If it is counted, then by r²SCAN's own states, at +2, +1, 0, −1 and −2, without the trapped one, the metastable (0/−1) lies 0.04 eV above the valence-band top, and (+1/−1) lies 0.09 eV above the valence-band top.", "These numbers aren't settled, and are only for information. With the Fermi level at the valence-band top, the formation energy came out at 1.83 eV or less at a charge of 0. A bound isn't a run's energy, but that of the next charge with a weakly bound carrier added.", "With the Fermi level at the valence-band top, the formation energy is 2.38 eV at a charge of +2. By these runs that charge is never stable, and in a larger cell the defect may not keep it.", "O₂ is taken as no richer than at 1000 K and 1 bar, and all else is at 0 K. With the Fermi level less than 0.43 eV below the conduction-band bottom its energy is below zero, so it would form until it had pushed the Fermi level back."]}, "run_times": {"this_property": ["Our DFT code, r²SCAN single point (18 atoms, 32 k-points): 44 s on 4 vCPUs (Intel Xeon).", "Our DFT code, HSE06 single point with band energies (18 atoms, 32 k-points, bands at 1 k-point): 2.8 min on 32 vCPUs (Intel Xeon).", "Our DFT code, r²SCAN single point with band energies (18 atoms, 64 k-points, bands at 4 k-points): 84 s on 4 vCPUs (Intel Xeon).", "Our DFT code, r²SCAN DFPT Γ-point phonons, permittivity and Born charges with their ground state (18 atoms, 75 k-points, 192-point k-mesh for the field's response in a reduced basis): 44 min on 16 vCPUs (Intel Xeon).", "pydefect, finite-size charge corrections, 22 runs: 2 to 5 s each on 4 vCPUs, summing to 62 s.", "Its runs, timed or not, include those on the perfect crystal, and any on an element, but not those behind its hull of competing phases."]}}